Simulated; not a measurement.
{"formula": "BaSbTe3", "space_group": "P2_12_12_1", "property": "electric field gradients and quadrupole couplings", "method": {"name": "r²SCAN+rVV10", "program": "dft", "known_error": "In our tests on 74 crystals, 83 quadrupole couplings of various elements lay typically 10% from the measured ones, and within 25% four times in five, though small ones can be far off."}, "notes": ["The gradients are for atoms at rest. Vzz is the tensor's principal value of largest size. A coupling is the size of eQVzz/h, for the isotope's tabulated quadrupole moment Q (Stone, IAEA, INDC(NDS)-0833, 2021). A site's number counts its element's sites in the structure's order.", "Spin–orbit coupling is left out, which can move the gradients at and beside Sb and Te. In our tests it moved some heavy elements' by next to nothing, and Bi's in Bi₂Se₃ by over half.", "The remaining notes are on the crystal's structure and ground state.", "Without spin–orbit coupling, a narrow gap in r²SCAN+rVV10 of a compound of Sb, Te, Hg or Tl can be too wide as well as too narrow."], "caution": "Some of these results are doubtful; see the notes after them.", "values": {"sites": {"Ba1": {"Vzz_1e21_V_per_m2": 3.03, "asymmetry": 0.27, "isotope": "137Ba", "quadrupole_coupling_size_MHz": 17.3, "highest_NQR_line_MHz": 8.74}, "Ba2": {"Vzz_1e21_V_per_m2": 6.07, "asymmetry": 0.12, "isotope": "137Ba", "quadrupole_coupling_size_MHz": 34.6, "highest_NQR_line_MHz": 17.3}, "Sb1": {"Vzz_1e21_V_per_m2": -6.43, "asymmetry": 0.62, "Vzz_axis": "at 40° to its shortest bond (to Te)", "isotope": "121Sb", "quadrupole_coupling_size_MHz": 84.4, "highest_NQR_line_MHz": 23.8}, "Sb2": {"Vzz_1e21_V_per_m2": 8.39, "asymmetry": 0.97, "Vzz_axis": "towards a neighbouring Te", "isotope": "121Sb", "quadrupole_coupling_size_MHz": 110, "highest_NQR_line_MHz": 29.3}, "Te1": {"Vzz_1e21_V_per_m2": -41.1, "asymmetry": 0.36}, "Te2": {"Vzz_1e21_V_per_m2": 68.6, "asymmetry": 0.84}, "Te3": {"Vzz_1e21_V_per_m2": -42.2, "asymmetry": 0.49}, "Te4": {"Vzz_1e21_V_per_m2": 38.6, "asymmetry": 0.76}, "Te5": {"Vzz_1e21_V_per_m2": 41.8, "asymmetry": 0.09}, "Te6": {"Vzz_1e21_V_per_m2": 43.7, "asymmetry": 0.1}}}, "structure": {"cell": {"a": 4.582, "b": 17.072, "c": 18.172}, "sites": [["Ba", "4a", 0.234, 0.1045, 0.4047], ["Ba", "4a", 0.2397, 0.9591, 0.1671], ["Sb", "4a", 0.219, 0.2828, 0.8007], ["Sb", "4a", 0.2245, 0.3687, 0.0287], ["Te", "4a", 0.1935, 0.7111, 0.807], ["Te", "4a", 0.2066, 0.2364, 0.5595], ["Te", "4a", 0.223, 0.8228, 0.5927], ["Te", "4a", 0.237, 0.898, 0.3682], ["Te", "4a", 0.2369, 0.4342, 0.7319], ["Te", "4a", 0.2462, 0.4741, 0.4743]], "relaxed_in": "r²SCAN+rVV10", "starting_structure": "a measured one from the Crystallography Open Database"}, "ground_state": {"method": "r²SCAN+rVV10", "program": "dft", "energy_above_hull_meV_per_atom": 0, "magnetic_order": "none"}, "notes_on_the_results": {"notes": ["By Löwdin's projections, Sb1's p orbital along the axis of Vzz holds 0.95 electrons, and the two across it 0.89 each on average; Sb2's p orbital along the axis of Vzz holds 0.89 electrons, and the two across it 0.92 each on average. These counts move charge from anions to cations, so they compare only between sites with like neighbours, and to about 0.03 electron. In our tests an imbalance of under 0.2 electron followed the gradient poorly.", "Where the asymmetry is near 1, Vzz's sign and axis say little."]}, "run_times": {"this_property": ["r²SCAN+rVV10 single point with electric field gradients (40 atoms, 28 k-points): 82 s on 16 vCPUs (AMD EPYC).", "r²SCAN+rVV10 single point (40 atoms, 28 k-points): 2.0 min on 16 vCPUs (AMD EPYC).", "Together these used 54 vCPU-minutes."]}}